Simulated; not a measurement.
{"formula": "Bi2I4O13", "space_group": "P2_12_12_1", "property": "the gap in a hybrid made for molecules, with unscreened exchange at long range", "method": {"name": "a long-range corrected hybrid, starting from the crystal as relaxed in r²SCAN", "program": "dft", "settings": {"hybrid": "CAM-B3LYP"}, "run_in": "CAM-B3LYP", "as_run": ["The DFT code calculated the crystal as relaxed in r²SCAN, with no atom moved, in CAM-B3LYP, which has 19% exact exchange at short range and 65% at long range, with parameters fitted to molecules."], "in_general": "CAM-B3LYP (Yanai et al., 2004) and LC-ωPBE (Vydrov and Scuseria, 2006) lack a crystal's screening. Spin–orbit coupling and zero-point motion are left out. Allowing for those, in our tests CAM-B3LYP's gaps were 1 to 3 eV too wide in semiconductors and main-group oxides, and LC-ωPBE's 4 to 5, reaching 5 and 7 with partly filled d shells. CAM-B3LYP was within about 1 eV in alkali halides and alkaline-earth fluorides. The DFT code gives the levels and the moments. Our own scripts find the band edges, taking levels between the k-mesh's points from a like hybrid of shorter range.", "caveats": ["Spin–orbit coupling, which is left out, may narrow this gap. In our tests on 266 insulators with bismuth, pooled over methods from PBE and r²SCAN to hybrids and G₀W₀, it took 0.45 eV off the gap in the median, and up to 1.7."]}, "notes": ["The DFT code calculated the crystal as relaxed in r²SCAN, with no atom moved, in CAM-B3LYP, which has 19% exact exchange at short range and 65% at long range, with parameters fitted to molecules."], "values": {"band_gap_by_CAM-B3LYP_in_eV": 7.42}, "structure": {"cell": {"a": 5.763, "b": 12.386, "c": 16.952}, "sites": [["Bi", "4a", 0.2115, 0.1535, 0.174], ["Bi", "4a", 0.2317, 0.5127, 0.2031], ["I", "4a", 0.0607, 0.1409, 0.9694], ["I", "4a", 0.1172, 0.5485, 0.9272], ["I", "4a", 0.1839, 0.8286, 0.2368], ["I", "4a", 0.2377, 0.8334, 0.9099], ["O", "4a", 0.0257, 0.0695, 0.3968], ["O", "4a", 0.0384, 0.5076, 0.5588], ["O", "4a", 0.0408, 0.6324, 0.4263], ["O", "4a", 0.0619, 0.1673, 0.5574], ["O", "4a", 0.0787, 0.5358, 0.8203], ["O", "4a", 0.094, 0.9446, 0.5509], ["O", "4a", 0.087, 0.3307, 0.2028], ["O", "4a", 0.0902, 0.8465, 0.8145], ["O", "4a", 0.1012, 0.2897, 0.39], ["O", "4a", 0.0908, 0.9829, 0.2239], ["O", "4a", 0.1068, 0.1528, 0.8147], ["O", "4a", 0.1322, 0.6671, 0.2633], ["O", "4a", 0.1923, 0.717, 0.5606]], "relaxed_in": "r²SCAN", "starting_structure": "a measured one from the Crystallography Open Database"}, "notes_on_the_results": {"notes": ["Band gap (CAM-B3LYP): 7.42 eV, direct, at Γ. The valence bands are as high at the zone-boundary point k = (0.5, 0, 0.5), to within 0.01 eV. Spin–orbit coupling, which is left out, may narrow this gap. In our tests on 266 insulators with bismuth, pooled over methods from PBE and r²SCAN to hybrids and G₀W₀, it took 0.45 eV off the gap in the median, and up to 1.7. r²SCAN's own gap is 3.62 eV, and direct. Here k is in the reciprocal axes of the conventional cell."]}, "run_times": {"this_calculation": ["CAM-B3LYP single point (76 atoms, 4 k-points): 10 min on 32 vCPUs (Intel Xeon).", "The DFT code, double-range-separated hybrid single point with band energies (76 atoms, 4 k-points, bands at 7 k-points): 16 min on 32 vCPUs (AMD EPYC).", "Together these used 14 vCPU-hours."]}}